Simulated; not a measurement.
{"formula": "La2Mn3Cu9As7", "space_group": "P-6", "property": "magnetic moments under pressure", "method": {"name": "r²SCAN, from cells of slightly less and more volume with the shape and atoms relaxed, at 0 K", "program": "dft", "known_error": "In our tests of r²SCAN on three strongly magnetic metals, the net moment's fall with pressure was within 12% of the measured one in two of them, but three times too small in YFe₂, and in 29 crystals whose d ln m/d ln V was 1 or more, another meta-GGA found no magnetic order in half, and typically differed by a factor of two in the rest."}, "notes": ["The remaining notes are on the crystal's structure and ground state.", "r²SCAN can give a metal moments that are too large, or that the real one lacks, and can choose the wrong order."], "caution": "The crystal's structure or ground state is in some doubt; see the notes after the results.", "values": {"log_moment_slope_with_log_volume": 0.31, "hydrostatic_bulk_modulus_GPa": 101}, "structure": {"cell": {"a": 9.901, "c": 4.03}, "sites": [["La", "1a", 0, 0, 0], ["La", "1d", "1/3", "2/3", 0.5], ["Mn", "3j", 0.4479, 0.2138, 0], ["Cu", "3j", 0.0819, 0.6974, 0], ["Cu", "3k", 0.0276, 0.2783, 0.5], ["Cu", "3k", 0.508, 0.4574, 0.5], ["As", "1f", "2/3", "1/3", 0.5], ["As", "3j", 0.0806, 0.4441, 0], ["As", "3k", 0.2483, 0.2201, 0.5]], "relaxed_in": "r²SCAN", "starting_structure": "a measured one from the Crystallography Open Database"}, "ground_state": {"method": "r²SCAN", "program": "dft", "energy_above_hull_meV_per_atom": 24, "magnetic_order": "ferrimagnetic", "kind_of_order_is_decided_in_this_method": false}, "notes_on_the_results": {"notes": ["With 2% less and more volume (steps of 0.02 in ln V), and the shape and atoms relaxed, in the same magnetic order, the pressure changes by +2.11 and −1.92 GPa, which is a bulk modulus of 101 GPa. Each 1% of volume changes a by 0.35% and c by 0.30%.", "The integral of the spin density's size, which is 0.68 μB per atom, changes by −0.63% when squeezed and by +0.59% when stretched, so d ln m/d ln V is 0.31. The net moment changes by −0.022 and +0.021 μB per formula unit.", "The remaining notes are on the crystal's structure and ground state.", "The magnetic order is undecided, since the lowest states are too close to rank with confidence.", "A non-collinear magnetic order, of which none was calculated, is likely to be lower.", "In its magnetic order, a distortion shifts atoms by up to 0.03 Å, which is averaged out in the structure that is given."]}, "run_times": {"this_property": ["r²SCAN relaxation in a fixed cell, 7 runs (21 atoms, 240 k-points, spin-polarised): from 2.2 min (2 steps) to 4.8 min (4 steps) on 16 vCPUs (AMD EPYC), summing to 23 min."]}}